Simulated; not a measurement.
{"formula": "Ta2Cr4Al3C3", "space_group": "C2/c", "property": "electric field gradients and quadrupole couplings", "method": {"name": "r²SCAN", "program": "dft", "known_error": "In our tests on 74 crystals, none a known magnet or with a U, 83 quadrupole couplings lay typically 10% from the measured ones, but small ones can be far off, and in four salts with nearly degenerate d orbitals Fe's Mössbauer splittings were mostly 1.6 to 3 times too large."}, "notes": ["The gradients are for atoms at rest. Vzz is the tensor's principal value of largest size. A coupling is the size of eQVzz/h, for the isotope's tabulated quadrupole moment Q (Stone, IAEA, INDC(NDS)-0833, 2021). A site's number counts its element's sites in the structure's order.", "Spin–orbit coupling is left out, which can move the gradients at and beside Ta. In our tests it moved some heavy elements' by next to nothing, and Bi's in Bi₂Se₃ by over half.", "The gradients are those of the magnetic state, whose order, uneven filling of the orbitals or slight distortion can give a site a gradient or an asymmetry that the structure's symmetry forbids. Where it makes a site's atoms differ, the largest is given. An NQR line leaves out the hyperfine field of that order, which would split it.", "The remaining notes are on the crystal's structure and ground state.", "r²SCAN puts the magnetic metals Cr, Fe and Co too low in energy beside many of their compounds, so one that has been made can seem unstable, most of all where that element is among its competing phases.", "r²SCAN can give a metal moments that are too large, or that the real one lacks, and can choose the wrong order."], "caution": "Some of these results are doubtful; see the notes after them.", "values": {"sites": {"Ta": {"Vzz_1e21_V_per_m2": -2.36, "asymmetry": 0.58, "isotope": "181Ta", "quadrupole_coupling_size_MHz": 181, "highest_NQR_line_MHz": 37.4}, "Cr1": {"Vzz_1e21_V_per_m2": -2.7, "asymmetry": 0.2, "isotope": "53Cr", "quadrupole_coupling_size_MHz": 9.81, "highest_NQR_line_MHz": 4.94}, "Cr2": {"Vzz_1e21_V_per_m2": -2.7, "asymmetry": 0.22, "isotope": "53Cr", "quadrupole_coupling_size_MHz": 9.81, "highest_NQR_line_MHz": 4.94}, "Al1": {"Vzz_1e21_V_per_m2": 2.39, "asymmetry": 0.93, "Vzz_axis": "along b", "isotope": "27Al", "quadrupole_coupling_size_MHz": 8.48, "highest_NQR_line_MHz": 2.27}, "Al2": {"Vzz_1e21_V_per_m2": 2.41, "asymmetry": 0.93, "Vzz_axis": "at 54° to its shortest bond (to Al)", "isotope": "27Al", "quadrupole_coupling_size_MHz": 8.56, "highest_NQR_line_MHz": 2.29}, "C1": {"Vzz_1e21_V_per_m2": 0.59, "asymmetry": 0.14}, "C2": {"Vzz_1e21_V_per_m2": 0.58, "asymmetry": 0.55}}}, "structure": {"cell": {"a": 8.835, "b": 5.107, "c": 13.025, "beta": 103.2}, "sites": [["Ta", "8f", 0.046, 0.0832, 0.8893], ["Cr", "8f", 0.1088, 0.414, 0.0782], ["Cr", "8f", 0.2254, 0.417, 0.4218], ["Al", "4e", 0, 0.4455, 0.25], ["Al", "8f", 0.2349, 0.1507, 0.2498], ["C", "4c", 0.25, 0.25, 0], ["C", "8f", 0.0826, 0.2476, 0.5]], "relaxed_in": "r²SCAN", "starting_structure": "a calculated one from the Open Quantum Materials Database"}, "ground_state": {"method": "r²SCAN", "program": "dft", "energy_above_hull_meV_per_atom": 42, "magnetic_order": "antiferromagnetic"}, "notes_on_the_results": {"notes": ["By Löwdin's projections, Al1's p orbital along the axis of Vzz holds 0.77 electrons, and the two across it 0.84 each on average; Al2's p orbital along the axis of Vzz holds 0.77 electrons, and the two across it 0.84 each on average. These counts move charge from anions to cations, so they compare only between sites with like neighbours, and to about 0.03 electron. In our tests an imbalance of under 0.2 electron followed the gradient poorly.", "At Ta, Cr1, Cr2, C1 and C2, a coarser mesh of k-points may change the gradient by up to a quarter, or by 0.04 × 10²¹ V/m² where it is small.", "Where the asymmetry is near 1, Vzz's sign and axis say little."]}, "run_times": {"this_property": ["r²SCAN single point with electric field gradients, 2 runs (24 atoms, spin-polarised): 2.9 min (300 k-points) and 6.9 min (672 k-points) on 16 vCPUs (AMD EPYC).", "r²SCAN single point (24 atoms, 300 k-points, spin-polarised): 3.4 min on 16 vCPUs (AMD EPYC).", "Together these used 3.5 vCPU-hours."]}}